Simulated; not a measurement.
{"formula": "HfZr3Si2", "space_group": "Fmm2", "property": "electric field gradients and quadrupole couplings", "method": {"name": "r²SCAN", "program": "dft", "known_error": "In our tests on 74 crystals, 83 quadrupole couplings of various elements lay typically 10% from the measured ones, and within 25% four times in five, though small ones can be far off."}, "notes": ["The gradients are for atoms at rest. Vzz is the tensor's principal value of largest size. A coupling is the size of eQVzz/h, for the isotope's tabulated quadrupole moment Q (Stone, IAEA, INDC(NDS)-0833, 2021). A site's number counts its element's sites in the structure's order.", "Spin–orbit coupling is left out, which can move the gradients at and beside Hf. In our tests it moved some heavy elements' by next to nothing, and Bi's in Bi₂Se₃ by over half."], "caution": "Some of these results are doubtful; see the notes after them.", "structure": {"cell": {"a": 5.264, "b": 9.326, "c": 9.377}, "sites": [["Hf", "4a", 0, 0, 0], ["Zr", "4a", 0, 0, 0.3156], ["Zr", "8c", 0, 0.1569, 0.6577], ["Si", "8b", 0.25, 0.25, 0.4083]], "relaxed_in": "r²SCAN", "starting_structure": "a calculated one from the Open Quantum Materials Database"}, "values": {"sites": {"Hf": {"Vzz_1e21_V_per_m2": 7.6, "asymmetry": 0.53, "Vzz_axis": "along c (towards a neighbouring Zr)", "isotope": "177Hf", "quadrupole_coupling_size_MHz": 620, "highest_NQR_line_MHz": 129}, "Zr1": {"Vzz_1e21_V_per_m2": 3.39, "asymmetry": 0.32, "isotope": "91Zr", "quadrupole_coupling_size_MHz": 14.4, "highest_NQR_line_MHz": 4.24}, "Zr2": {"Vzz_1e21_V_per_m2": 4.38, "asymmetry": 0.11, "isotope": "91Zr", "quadrupole_coupling_size_MHz": 18.6, "highest_NQR_line_MHz": 5.58}, "Si": {"Vzz_1e21_V_per_m2": 4.63, "asymmetry": 0.01}}}, "ground_state": {"method": "r²SCAN", "program": "dft", "energy_above_hull_meV_per_atom": 3, "magnetic_order": "none"}, "notes_on_the_results": {"notes": ["At Zr1, Zr2 and Si, a coarser mesh of k-points may change the gradient by up to a quarter, or by 0.04 × 10²¹ V/m² where it is small."]}, "run_times": {"this_property": ["r²SCAN single point with electric field gradients, 2 runs (6 atoms): 15 s (12×12×12 k-mesh) and 19 s (16×16×16 k-mesh) on 16 vCPUs (AMD EPYC)."]}}